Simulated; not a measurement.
{"subject": "Segregation of Cl in place of Sc to the coincidence interface of Al3Sc(111) with Ta-terminated WC-type TaN(0001)", "series": ["Guests in place of Sc at the coincidence interface of Al3Sc(111) with Ta-terminated WC-type TaN(0001), in which the guest changes", "Cl in place of Sc at the interfaces of Al3Sc (L12), in which the other material or the faces that meet changes"], "method": "Plane-wave PAW r²SCAN, at a cutoff of 510 eV, with no spin–orbit coupling, zero-point energy or entropy. The periodic cell has 156 sites and one guest for every 0.87 nm² of the interface, 10.0 Å from its images. Its size is fixed, and its second interface, whose atoms are held, is 14.3 Å away across the Al3Sc. The learned potential PET-MAD proposed forms at the interface from 24 starts. r²SCAN relaxed 1 of those forms, mostly the likeliest to be lowest. The perfect crystal, in a cell of 108 sites, was searched likewise. Throughout, the perfect crystal included, the guest replaces one Sc atom. It may prefer another sort of site, which isn't compared here. A guest beside a vacancy wasn't tried, and a large one may lie lower there. Nor was it tried on the sites of the TaN or inside that, where it may lie lower. Relaxations ran to 0.015 eV/Å, looser than the program's default, on 4 k-points with a Gaussian smearing of 0.25 eV. Each energy is a single point on 27 k-points, at a smearing of 0.15 eV, with a search for lower electronic states, extrapolated to no smearing. In those the program solves a few k-points and interpolates to the rest, which isn't its default, and the search's trials take a coarser mesh. The other cells' meshes are about as dense. The other methods are such single points on r²SCAN's lowest structures, scaled to their own volume of Al3Sc: PBEsol (480 eV, lengths × 0.9961) and RPBE (480 eV, lengths × 1.0128). Neighbours are an element's atoms up to 1.25 times as far as its nearest. A Bader charge is left out where the program warned that the basins are ill-defined. A segregation energy is a form's energy less that of the guest's lowest form in the perfect crystal, so a negative one means that the interface binds it. Whether the guest would dissolve or precipitate isn't tested.", "known_errors": "In our tests on 6 cases at interfaces, twice the area moved the lowest segregation energy by 0.04 eV on average (8% of the mean size, and at most 0.11 eV), and the change in the work of separation by 0.07 eV on average (8% of the mean size, and at most 0.18 eV). Harder searches on other potentials found a form over 0.05 eV lower, in the bulk or at the interface, in none of 20 random cases, and on the faces in 4 of 20. None of those tests had a compound wire or SiO2. ", "lab_check": "Too few measurements could be compared to pass or fail our segregation energies at interfaces. Against the only one, a loosely measured enthalpy at Al's interface with Al₂O₃, r²SCAN bound the guest too weakly, by 57% of the measured size.", "clean_interface": {"method": "r²SCAN", "surface_cells_of_wire_and_partner": [1, 4], "angle_between_their_shortest_lattice_vectors_deg": 0.0, "wire_strain_percent": 0, "partner_principal_strains_percent": [-1.6, -1.6], "wire_thickness_A": 14.3, "partner_thickness_A": 11.1, "wire_atoms_in_a_full_layer": 12, "wire_atoms_added_at_the_interface": 0, "wires_outer_layers": [{"atoms": 12, "spacing_from_the_partners_first_layer_A": 2.37}], "pairs_across_the_interface": {"Al-N": {"shortest_A": 3.78}, "Al-Ta": {"shortest_A": 2.82, "within_3.49_A": {"pairs_per_nm2": 31.1, "mean_A": 2.85}}, "Sc-N": {"shortest_A": 4.02}, "Sc-Ta": {"shortest_A": 3.06, "within_4.08_A": {"pairs_per_nm2": 10.4, "mean_A": 3.06}}}, "work_of_separation_J_m2": 4.36, "work_of_parting_one_layer_within_the_wire_J_m2": 2.73, "found_by": "learned potentials' searches over translations and the number of the wire's formula units, with the lowest forms relaxed in r²SCAN. The orientation and termination were chosen, and the interface was kept sharp."}, "in_the_perfect_crystal": [{"form": "in place of Sc", "r²SCAN": {"site_without_the_guest": {"neighbours": "12 Al at a mean 2.89 Å", "Voronoi_volume_A3": 17.1}, "guest_to_neighbours_A": {"Al": [2.85, 2.85, 2.85, 2.86, 2.86, 2.86, 2.86, 2.86, 2.86, 2.86, 2.86, 2.86]}, "guest_Voronoi_volume_A3": 16.5, "largest_move_of_the_host_A": 0.04, "guest_Bader_charge_e": -1.07}}], "at_the_interface": [{"form": "in place of Sc, 0.5 Å from the plane", "such_places_per_nm2": 3.46, "r²SCAN": {"site_without_the_guest": {"neighbours": "9 Al at a mean 2.88 Å and 3 Ta at a mean 3.06 Å", "Voronoi_volume_A3": 17.6}, "guest_off_that_site_A": 0.84, "guest_to_neighbours_A": {"Ta": [2.42, 2.42, 2.42], "Al": [3.0, 3.0, 3.0, 3.0, 3.0, 3.0, 3.43, 3.43, 3.44], "N": [3.18]}, "guest_Voronoi_volume_A3": 17.1, "largest_move_of_the_host_A": 0.11, "segregation_energy_eV": -1.18}}], "lowest_form": {"segregation_energy_eV": {"r²SCAN": -1.18, "PBEsol": -0.95, "RPBE": -0.72}, "agreement": "The methods agree on the sign. In r²SCAN, PBEsol and RPBE the interface binds the guest. They span 0.46 eV, or 39% of the largest."}, "cohesion": {"method": "The cell is parted between its two materials by 13 Å of vacuum, with a dipole correction, and relaxed. The change in the work of separation is the guest's energy on the faces less that in its lowest form at the interface (Rice and Wang's measure), so a positive one strengthens it and a negative one embrittles it. This is ideal brittle parting, with no plasticity, and it matters only as far as the guest gathers there. r²SCAN relaxed 2 of the potential's forms on the faces. The two materials stay joined at the cell's second interface.", "lab_check": "This sort missed its lab check, of the sign of a guest's effect on adhesion. With the guest in the lowest form that counted on either face, r²SCAN (in some cases r²SCAN+rVV10) had the right sign in 12 of 13 cases where it lowers a measured adhesion, and in 6 of 11 where it raises one (3 of 11 before we found values on oxides' faces unsound, and stopped counting them). With the guest kept on the wire's face those were 9 of 13 and 9 of 11. Most of the measurements are loose, and a bare face can be far more reactive than a real one.", "doubts": ["Some of these results are doubtful; see the notes after them."], "with_the_guest_on_the_face_of_the_wire": {"form": "1.5 Å beyond the outermost plane of the face of Al3Sc, with one Sc site left empty 2.4 Å away", "r²SCAN": {"site_without_the_guest": {"neighbours": "9 Al at a mean 2.88 Å"}, "guest_off_that_site_A": 2.35, "guest_to_neighbours_A": {"Al": [2.36, 2.37]}, "largest_move_of_the_host_A": 0.21, "guest_Bader_charge_e": -0.93, "change_in_work_function_eV": -0.05, "segregation_energy_eV": -3.29}, "change_in_work_of_separation_eV_per_guest": {"r²SCAN": -2.11, "PBEsol": -1.68, "RPBE": -2.04}, "at_this_coverage": {"r²SCAN": {"J_m2": -0.39, "percent_of_the_clean_work": -8.9}}, "agreement": "The methods agree on the sign. In r²SCAN, PBEsol and RPBE it lowers the work of this parting, which isn't the easiest. They span 0.43 eV, or 20% of the largest."}, "with_the_guest_on_the_face_of_the_other_material": {"form": "1.9 Å beyond the outermost plane of the face of TaN, with one Sc site left empty on the other face", "r²SCAN": {"site_without_the_guest": {"neighbours": "9 Al at a mean 2.88 Å"}, "guest_to_neighbours_A": {"Ta": [2.53, 2.53, 2.53], "N": [3.29]}, "largest_move_of_the_host_A": 0.14, "guest_Bader_charge_e": -0.69, "change_in_work_function_eV": -0.28, "segregation_energy_eV": -4.28}, "change_in_work_of_separation_eV_per_guest": {"r²SCAN": -3.1, "PBEsol": -2.64, "RPBE": -2.83}, "at_this_coverage": {"r²SCAN": {"J_m2": -0.57, "percent_of_the_clean_work": -13.1}}, "agreement": "The methods agree on the sign. In r²SCAN, PBEsol and RPBE it lowers the work of separation of the interface. They span 0.46 eV, or 15% of the largest."}, "notes_on_the_results": {"doubts": ["In r²SCAN, on the faces, the cell without the guest is magnetic, which may be an artefact.", "The clean Al3Sc parts more easily within itself, so this isn't where the joint would break, and its own atoms may also gain by staying on the other face."]}}, "structure": {"about": "The lowest form at the interface, relaxed in r²SCAN, in Å, from the guest outwards. The interface is normal to z.", "cell": [[8.669, 5.005, 0.0], [-8.669, 5.005, 0.0], [-2.89, 1.668, 25.415]], "atoms": "Cl 0.00 0.00 0.00; Ta 0.00 -1.69 1.72; Ta 1.47 0.85 1.72; Ta -1.47 0.85 1.72; Al -2.93 0.02 -0.65; Al -1.45 -2.55 -0.65; Al 1.45 -2.55 -0.65; Al 2.93 0.02 -0.65; Al -1.48 2.53 -0.65; Al 1.48 2.53 -0.65; N 0.00 0.00 3.18; Al 1.42 -0.82 -3.02; Al 0.00 1.64 -3.02; Al -1.42 -0.82 -3.02; Ta 2.91 -1.68 1.64; Ta -2.91 -1.68 1.64; Ta 0.00 3.36 1.64; N 1.45 -2.50 3.17; N -1.45 -2.50 3.17; N 2.89 0.00 3.17; N -2.89 0.00 3.17; N 1.44 2.51 3.17; N -1.44 2.51 3.17; Sc 0.00 -3.35 -3.08; Sc -2.90 1.68 -3.08; Sc 2.90 1.68 -3.08; Ta -1.45 -4.17 1.71; Ta -4.33 0.83 1.71; Ta 4.33 0.83 1.71; Ta -2.89 3.34 1.72; Ta 0.00 -1.67 4.61; Ta 1.45 0.84 4.61; Ta -1.45 0.84 4.61; Al 0.00 -4.96 -0.61; Al 4.29 2.48 -0.62; Al 4.38 -2.52 -0.61; Al -2.88 -3.31 -3.11; Al 2.88 -3.31 -3.11; Al -4.31 -0.84 -3.11; Al 4.31 -0.84 -3.11; Al 1.43 4.16 -3.11; Ta 2.89 -1.67 4.60; Ta -2.89 -1.67 4.60; Ta 0.00 3.34 4.60; Al 1.44 0.83 -5.44; Al -1.44 0.83 -5.44; Al 0.00 -1.67 -5.44; Sc -5.78 0.00 -0.83; Sc 5.78 0.00 -0.83; N -4.33 -2.50 3.17; N 0.00 5.00 3.17; N -4.34 2.51 3.17; N 0.00 0.00 6.06; Ta -5.78 -1.67 1.71; Ta -1.44 -4.17 4.61; Ta 4.33 0.84 4.61; Ta -4.34 0.84 4.61; Ta -2.89 3.34 4.61; Sc 2.88 -1.66 -5.46; Sc 0.00 3.33 -5.46; Sc -2.88 -1.66 -5.46; N 5.78 0.00 3.17; N -5.78 0.00 3.17; N -1.45 -2.50 6.06; N 1.45 -2.50 6.06; N 2.89 0.00 6.06; N -2.89 0.00 6.06; N 1.44 2.50 6.06; N -1.44 2.50 6.06; Al -4.33 0.84 -5.46; Al 4.33 0.84 -5.46; Al 1.44 -4.17 -5.46; Al -1.44 -4.17 -5.46; Al 2.89 3.33 -5.46; Ta -7.22 0.84 1.71; Ta -5.78 -1.67 4.61; Ta 0.00 -1.67 7.51; Ta 1.44 0.83 7.51; Ta -1.45 0.83 7.51; Sc 0.00 0.00 -7.83; N -4.33 -2.50 6.06; N 0.00 5.00 6.06; N -4.34 2.51 6.06; Al 7.24 -0.85 -3.11; Al 5.78 -1.67 -5.46; Ta 2.89 -1.67 7.52; Ta -2.89 -1.67 7.52; Ta 0.00 3.34 7.52; Al 1.45 2.50 -7.82; Al -1.45 2.50 -7.82; Al -1.44 -2.51 -7.82; Al 1.44 -2.51 -7.82; Al 2.89 0.01 -7.82; Al -2.89 0.01 -7.82; N 5.78 0.00 6.06; N -5.78 0.00 6.06; Ta -7.22 0.83 4.61; Ta -1.45 -4.17 7.51; Ta 4.33 0.83 7.51; Ta -2.89 3.34 7.51; Ta -4.33 0.83 7.51; N 0.00 0.00 8.95; Al 4.33 2.50 -7.83; Al 0.00 -5.00 -7.83; Al 4.34 -2.50 -7.83; N 1.45 -2.50 8.95; N 2.89 -0.01 8.95; N -1.45 -2.50 8.95; N -2.89 -0.01 8.95; N 1.44 2.51 8.95; N -1.44 2.51 8.95; Ta -5.78 -1.67 7.51; Sc 5.78 0.00 -7.85; Sc -5.78 0.00 -7.85; N -4.33 -2.50 8.95; N 0.00 5.00 8.95; N -4.34 2.51 8.95; Al 0.00 1.64 -10.19; Al -1.43 -0.82 -10.19; Al 1.43 -0.82 -10.19; Ta -7.22 0.83 7.51; Ta 0.00 -1.67 10.41; Ta 1.45 0.84 10.41; Ta -1.45 0.84 10.41; N 5.78 0.00 8.95; N -5.78 0.00 8.95; Sc 2.89 1.67 -10.23; Sc -2.89 1.67 -10.23; Sc 0.00 -3.34 -10.23; Ta 2.89 -1.67 10.46; Ta -2.89 -1.67 10.46; Ta 0.00 3.34 10.46; Al 4.35 -0.82 -10.20; Al 2.89 -3.36 -10.20; Al -4.35 -0.82 -10.20; Ta 2.89 3.33 10.41; Ta -1.44 -4.17 10.41; Ta 4.33 0.84 10.41; Ta -2.89 3.33 10.41; Ta -4.33 0.84 10.41; Al 5.78 1.64 -10.20; Al 7.20 -0.82 -10.20; Al -7.21 -0.82 -10.20; Ta -7.23 0.84 10.41; Al 0.00 -1.60 -12.68; Al 1.39 0.80 -12.68; Al -1.39 0.80 -12.68; Sc 2.89 -1.67 -12.49; Sc 0.00 3.34 -12.49; Sc -2.89 -1.67 -12.49; Al 4.39 0.80 -12.68; Al 1.50 -4.20 -12.68; Al -4.39 0.80 -12.68; Al 5.78 -1.60 -12.68; Al -5.78 -1.60 -12.68; Al 7.17 0.80 -12.68"}, "run_times": ["relaxations with the learned potential PET-MAD, which propose the guest's sites, 3 runs (108 to 156 atoms): 104 to 201 s each on 16 vCPUs (AMD EPYC, Intel Xeon).", "r²SCAN relaxation, 9 runs (108 to 156 atoms): 79 to 755 s each on 8 vCPUs (AMD EPYC, Intel Xeon).", "r²SCAN single point, with a search for lower electronic states, in the DFT code, 2 runs (108 atoms): 355 to 517 s each on 8 vCPUs (AMD EPYC).", "PBEsol stresses of the perfect crystal, for its lattice, in the DFT code (4 atoms): 5 s on 16 vCPUs (AMD EPYC).", "PBEsol single point, with a search for lower electronic states, in the DFT code, 2 runs (108 atoms): 137 to 139 s each on 8 vCPUs (AMD EPYC).", "RPBE stresses of the perfect crystal, for its lattice, in the DFT code (4 atoms): 5 s on 16 vCPUs (AMD EPYC).", "RPBE single point, with a search for lower electronic states, in the DFT code, 2 runs (108 atoms): 105 to 166 s each on 8 vCPUs (AMD EPYC).", "r²SCAN single point, with a search for lower electronic states, in the DFT code, 2 runs (156 atoms): 691 to 977 s each on 16 vCPUs (AMD EPYC).", "PBEsol single point, with a search for lower electronic states, in the DFT code, 2 runs (156 atoms): 542 to 716 s each on 16 vCPUs (AMD EPYC, Intel Xeon).", "RPBE single point, with a search for lower electronic states, in the DFT code, 2 runs (156 atoms): 24 to 47 s each on one H200.", "RPBE single point, with a search for lower electronic states, in the DFT code (156 atoms): 567 s on 16 vCPUs (AMD EPYC).", "r²SCAN single point, with a search for lower electronic states, in the DFT code (156 atoms): 251 s on one H200.", "r²SCAN single point, with a search for lower electronic states, in the DFT code, 2 runs (156 atoms): 239 to 271 s each on one H100.", "PBEsol single point, with a search for lower electronic states, in the DFT code, 2 runs (156 atoms): 37 to 45 s each on one H100.", "PBEsol single point, with a search for lower electronic states, in the DFT code (156 atoms): 45 s on one H200.", "RPBE single point, with a search for lower electronic states, in the DFT code, 2 runs (156 atoms): 39 to 46 s each on one H100."]}